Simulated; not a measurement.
{"formula": "BaCaLaSbO6", "space_group": "P-1", "property": "refractive index and optical absorption", "method": {"name": "r²SCAN by independent particles, moved to HSE06's gap, without excitons, local fields, phonons or spin–orbit coupling", "program": "dft", "known_error": "In our tests on 54 crystals with direct gaps over 1.2 eV, it missed the refractive index measured below the gap by 3% on average, while Abbe numbers were about a quarter too high, and absorption near the edge was often only half the measured."}, "notes": ["If p, d or f levels of Sb form a band edge, spin–orbit coupling mixes them, which can brighten a weak or forbidden transition, though not one that parity forbids. r²SCAN misplaces the f levels of La, so the transitions from or to them are unreliable.", "Coordinates of k are in the reciprocal axes of the conventional cell.", "The remaining notes are on the crystal's structure and ground state.", "The gap in r²SCAN is typically 20 to 30% too narrow, by our tests."], "values": {"refractive_index_at_long_wavelengths": 1.92, "electronic_permittivity": 3.67, "refractive_index_at_589_nm": 1.95, "refractive_index_at_589_nm_by_polarisation": {"at 44° from b": 1.93, "at 19° from c": 1.94, "at 40° from a": 1.96}, "birefringence_at_long_wavelengths": 0.03, "birefringence_at_589_nm": 0.032, "abbe_number": 43, "onset_of_direct_absorption_at_1_per_μm_eV": 5.91, "onset_above_band_gap_eV": 0.52, "onset_of_direct_absorption_at_10_per_μm_eV": 6.22, "direct_absorption_at_589_nm_per_μm": 0, "efficiency_of_an_ideal_solar_cell_0.5_μm_thick_by_direct_absorption_percent": 0.0}, "structure": {"cell": {"a": 5.957, "b": 5.987, "c": 8.541, "alpha": 90.33, "beta": 90.42, "gamma": 90.24}, "sites": [["Ba", "2i", 0.0082, 0.5271, 0.75], ["Ca", "2i", 0.4984, 0.9698, 0.2452], ["La", "1a", 0, 0, 0], ["La", "1h", 0.5, 0.5, 0.5], ["Sb", "1b", 0, 0, 0.5], ["Sb", "1e", 0.5, 0.5, 0], ["O", "2i", 0.1009, 0.9871, 0.2741], ["O", "2i", 0.1787, 0.2767, 0.5256], ["O", "2i", 0.2218, 0.3202, 0.9846], ["O", "2i", 0.2752, 0.8256, 0.5644], ["O", "2i", 0.3323, 0.7823, 0.9431], ["O", "2i", 0.4473, 0.5695, 0.2269]], "relaxed_in": "r²SCAN", "starting_structure": "a calculated one from the Alexandria database"}, "ground_state": {"method": "r²SCAN", "program": "dft", "energy_above_hull_meV_per_atom": 75, "magnetic_order": "none"}, "notes_on_the_results": {"notes": ["Every transition is moved up by 1.03 eV, which makes the least direct gap 5.61 eV, as in HSE06. The band gap in HSE06 is 5.39 eV, and without phonons nothing is absorbed between the two.", "The transition across r²SCAN's least direct gap, at the zone-boundary point k = (0.5, −0.5, 0), is forbidden or nearly so: its Kane energy 2|p|²/m is under 0.01 eV. The first transition at that point whose mean Kane energy is 1 eV or more lies 2.34 eV higher.", "Direct absorption that is under 1 per μm, but can still matter in a thick piece, begins at the least direct gap of 5.61 eV.", "The polarisations' onsets lie close together: their spread, from where one reaches 1 per μm to where all do, is 0.07 eV.", "Up to 13 eV, the mean ε₂, smoothed by 0.1 eV, has peaks of 5.6 at 8.2 eV and 5.5 at 9.3 eV.", "The onsets share the error of HSE06's gap. In our tests on crystals other than halides to which it gave 4 to 6 eV, HSE06 missed 14 measured band gaps by 0.4 eV on average, nearly always too narrow, and 28 edges of absorption by as much, either way."]}, "run_times": {"this_property": ["HSE06 single point with band energies (20 atoms, 24 k-points, bands at 5 k-points): 17 s on 16 vCPUs (Intel Xeon).", "r²SCAN single point with independent-particle optics (20 atoms, 60 k-points, 190 bands, k·p interpolation between the k-points): 37 s on 16 vCPUs (AMD EPYC).", "r²SCAN single point with independent-particle optics (20 atoms, 60 k-points, 1 k-point for the optics, 84 empty bands): 15 s on 16 vCPUs (AMD EPYC).", "Together these used 18 vCPU-minutes."]}}